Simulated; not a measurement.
{"formula": "LuNbO4", "space_group": "C2/c", "property": "electronic permittivity and Born charges", "method": {"name": "HSE06 perturbation theory, with the ions held, on the structure from r²SCAN", "program": "dft", "known_error": "In our tests of HSE06 on 19 crystals without moments, the electronic permittivity was typically 2% from the measured one, and at worst 35% too low."}, "notes": ["The indices and the reflectance, at normal incidence, hold well below the gap and above the vibrations, and the polarisability is by Clausius and Mossotti's relation. A single permittivity is a mean over directions, and the single index and the reflectance follow from the mean electronic permittivity. The principal indices are listed lowest first, and the birefringence is their spread.", "Tensors have x along a and y in the plane of a and b, and a Born tensor is that of the atom at its site's listed position, with a row for each direction of the field. An element's sites are numbered in the structure's order.", "The structure's stability wasn't tested in HSE06.", "The remaining notes are on the crystal's structure and ground state.", "In a wide-gap oxide of Ti, V, Nb, Ta, Mo or W, the gap in r²SCAN is typically 0 to 15% below the measured edge of absorption, by our tests."], "values": {"electronic_permittivity": 4.35, "refractive_index": 2.09, "principal_refractive_indices": [2.043, 2.061, 2.15], "birefringence": 0.108, "reflectance_below_the_gap": 0.124, "electronic_polarisability_Å3_per_formula_unit": 8.96, "electronic_permittivity_tensor": [[4.47, 0, -0.19], [0, 4.17, 0], [-0.19, 0, 4.4]], "born_charges_e": [{"site": "Lu", "mean": 4.19, "tensor": [[4.4, 0, -0.11], [0, 3.85, 0], [0.35, 0, 4.31]]}, {"site": "Nb", "mean": 5.58, "tensor": [[5.79, 0, -0.48], [0, 5.36, 0], [-1.01, 0, 5.59]]}, {"site": "O1", "mean": -2.43, "tensor": [[-3.31, 0.96, 0.32], [0.96, -2.45, -0.47], [0.37, -0.35, -1.54]]}, {"site": "O2", "mean": -2.45, "tensor": [[-1.79, 0.12, -0.03], [-0.01, -2.15, -0.67], [-0.04, -0.69, -3.4]]}]}, "structure": {"cell": {"a": 7.015, "b": 10.833, "c": 5.054, "beta": 132.18}, "sites": [["Lu", "4e", 0, 0.1282, 0.25], ["Nb", "4e", 0, 0.6098, 0.25], ["O", "8f", 0.1652, 0.2881, 0.6631], ["O", "8f", 0.2498, 0.0324, 0.7931]], "relaxed_in": "r²SCAN", "starting_structure": "a calculated one from the Materials Project"}, "ground_state": {"method": "r²SCAN", "program": "dft", "energy_above_hull_meV_per_atom": 0, "magnetic_order": "none"}, "run_times": {"this_property": ["HSE06 single point (12 atoms, 16 k-points): 25 s on 16 vCPUs (AMD EPYC).", "HSE06 DFPT permittivity and Born charges with their ground state, 2 runs (12 atoms): 2.5 min (16 k-points) and 9.1 min (75 k-points) on 16 vCPUs (AMD EPYC).", "Together these used 3.2 vCPU-hours."]}}